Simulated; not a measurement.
{"formula": "GaCl2F", "space_group": "Pnna", "property": "relaxed structure and formation energy", "method": {"name": "r²SCAN+rVV10", "program": "dft", "known_error": "On crystals of molecules or chains in our tests, it missed measured formation enthalpies by 0.07 eV per atom and volumes by 3% on average. Its competing phases and elements may have used any of our builds. Put on one zero, their energies agreed within 0.13 meV per atom in nine of ten, but about one magnetic run in fifty ended in another state."}, "notes": ["The hull is built from a list of measured and predicted phases of these elements, in the same method. Most of those were relaxed by a learned potential and then loosely by DFT, which in a few left the potential's cell as it was.", "The formation energy is relative to α-Ga, Cl₂ molecules and F₂ molecules.", "Our list of phases has no other structure of this formula, so none was compared.", "The gap of a halide in r²SCAN+rVV10 is typically 25 to 35% too narrow, by our tests."], "values": {"formation_energy_eV_per_atom": -1.835, "energy_above_hull_meV_per_atom": 57, "cohesive_energy_eV_per_atom": 3.47, "band_gap_eV": 4.39, "gap_is_direct": false, "least_direct_gap_eV": 4.42, "density_g_per_cm3": 2.76, "volume_Å3_per_atom": 24.03, "magnetic_order": "none", "dimensions_of_bonding": 1, "is_polar": false, "nearest_neighbours_Å": {"Ga–F": 1.89, "Ga–Cl": 2.1}, "neighbours": {"Ga": "2 F at 1.89 Å (93° apart) and 2 Cl at 2.10 Å [GaF₂Cl₂, with angles of 93, 105, 108 and 130°]", "Cl": "1 Ga at 2.10 Å", "F": "2 Ga at 1.89 Å (132° apart)"}, "shortest_distances_of_other_pairs_Å": {"Ga–Ga": 3.45}, "lowest_mixture_of_other_formulas": [{"formula": "GaCl3", "space_group": "P2_1/c", "share_of_atoms": 0.667, "formation_energy_eV_per_atom": -1.366, "structure_is_by_analogy": true}, {"formula": "GaF3", "space_group": "R-3c", "share_of_atoms": 0.333, "formation_energy_eV_per_atom": -2.944, "structure_is_from": "the Materials Project"}], "energy_above_that_mixture_meV_per_atom": 57}, "structure": {"cell": {"a": 5.857, "b": 4.535, "c": 14.476}, "sites": [["Ga", "4c", 0.25, 0, 0.1602], ["Cl", "8e", -0.0123, 0.2495, 0.0994], ["F", "4d", 0.3807, 0.25, 0.25]], "relaxed_in": "r²SCAN+rVV10", "before_relaxation": {"source": "a calculated one from the Alexandria database", "space_group": "Pnna", "cell": {"a": 6.605, "b": 4.862, "c": 15.887}, "sites": [["Ga", "4c", 0.25, 0, 0.1676], ["Cl", "8e", 0.0033, 0.203, 0.11], ["F", "4d", 0.3578, 0.25, 0.25]]}}, "notes_on_the_results": {"notes": ["DFT reaches this structure both by itself and after a learned potential has taken the relaxation's first steps. No distortion of lower symmetry was looked for, except any that an order of spins or orbitals brings, so the crystal may be unstable against one.", "Through its 2 Cl and 2 F, Ga shares corners with 2 Ga (Ga–F–Ga 132°).", "The strongest bonds, judged by their lengths, form chains, and the shortest contact between those is Cl–Cl at 3.59 Å.", "The GaCl₃ in the mixture lies 5 meV per atom below a measured form, which is in space group C2/m (COD 8103997).", "No moments survive from a start with parallel spins.", "The band gap is indirect, from the zone-boundary point k = (0.5, 0.5, 0.5) to Γ. The least direct gap lies at Γ. Here k is in the reciprocal axes of the conventional cell."]}, "run_times": {"relaxation_and_ground_state": ["The learned potential PET-MAD, first guess at the structure, which DFT may not use (16 atoms): 12 s on 4 vCPUs (AMD EPYC).", "r²SCAN+rVV10 single point, 2 runs (16 atoms, 24 k-points, spin-polarised): 36 to 47 s each on 4 vCPUs (Intel Xeon).", "r²SCAN+rVV10 relaxation, 2 runs (16 atoms): 6 s (100 k-points, 2 steps) and 16 s (24 k-points, 8 steps) on 16 vCPUs.", "r²SCAN+rVV10 relaxation, 2 runs (16 atoms): 28 s (12 k-points, 7 steps) and 34 s (18 k-points, 5 steps) on 4 vCPUs (Intel Xeon).", "r²SCAN+rVV10 single point with band energies (16 atoms, 24 k-points, bands at 57 k-points): 6 s on 16 vCPUs (AMD EPYC).", "r²SCAN+rVV10 single point with band energies (16 atoms, 24 k-points, bands at 14 k-points): 27 s on 4 vCPUs (Intel Xeon).", "Together these used 20 vCPU-minutes."]}}